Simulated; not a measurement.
{"material": "amorphous Zr₉₀Hf₁₀ oxide", "family": "amorphous high-κ oxides", "design": {"base": "Zr", "second": "Hf", "second_percent": 10, "third": null, "third_percent": 0, "fourth": null, "fourth_percent": 0, "nitrogen": 0}, "nominal_atomic_percent": {"Hf": 3.33, "O": 66.67, "Zr": 30.0}, "method": "One cell of this glass, which learned potentials quenched from the melt and DFT then relaxed. One cell's values scatter about the glass's. Springs kept the hot anions from pairing. So fast a quench leaves more disorder than a real glass has, and the composition may really crystallise or unmix. VASP then calculated the cells in r²SCAN+rVV10 at one k-point, without spin. A cell counts as relaxed if no force is over 0.15 eV/Å. A learned potential proposes how the ions follow a strain or a field, and directions in which it slides are pinned. That can leave one cell's modulus a fifth too high. The moduli are Voigt's averages, an upper bound. Neighbours are counted within 1.32 times the cation's usual distance to its three nearest anions, and their means are over the cations. The mean bond length averages each kind of bond's median. The formation energy is from the elements' crystals and molecules, whose runs had their own cutoff and k-meshes, with no correction. The electrons' responses are plain r²SCAN's. The spectrum is of independent electrons on a finer mesh, with the empty bands raised by HSE06's shift. Tauc's line is fitted where α is 30,000 to 200,000 per cm, and no gap is given where it ends well below the cells' lowest transitions. The index is at 633 nm, from ε∞ in a finite field, with that spectrum's dispersion.", "check_against_measurements": {"summary": "Against measurements on dense films and bulk glasses of oxides and oxynitrides, this method's mean error, and its root-mean-square error in a change, were: density 1% low and 5% (45 cases); Young's modulus 18% low and 21% (29 cases); index 1% high and 3% (34 cases); dielectric constant κ 3% low and 37% (76 cases); Tauc gap 13% low and 23% (31 cases, and 1 with no value). Over amorphous materials of all sorts, they were 1% high and 2% for 50 bond lengths, and 1% high and 13% for 53 coordination numbers. No formation energy or thermal conductivity was compared.", "properties": {"density": {"bar": "met", "least_change_taken_as_resolved": "12%"}, "Young's modulus": {"bar": "missed, with an error in a change of 21% (23% among films), against a bar of 11% and 64% for predicting no change", "least_change_taken_as_resolved": "26%"}, "refractive index": {"bar": "missed, with an error in a change of 4.1% among films, against a bar of 3.5% and 19% for predicting no change", "least_change_taken_as_resolved": "7%"}, "dielectric constant κ": {"bar": "missed, with an error in a change of 37% (45% among films), against a bar of 15% and 90% for predicting no change", "least_change_taken_as_resolved": "57%"}, "Tauc gap": {"bar": "missed, with an error in a change of 23%, against a bar of 9% and 39% for predicting no change", "least_change_taken_as_resolved": "26%"}, "mean bond length": {"bar": "missed, with an error in a change of 2.7% among films, against a bar of 2% and 22% for predicting no change", "least_change_taken_as_resolved": "4%"}, "mean coordination number": {"bar": "missed, with an error in a change of 13% (15% among films), against a bar of 10% and 69% for predicting no change", "least_change_taken_as_resolved": "17%"}}}, "known_limit": "In the comparison with measurements, five of nine films with much La or Zr had a calculated κ of 1.6 to 1.8 times the measured one, though two of LaLuO₃ had a third too little. So a rise in κ that comes from adding either may not be real.", "atoms_in_the_cell": {"Hf": 4, "O": 68, "Zr": 30}, "density_g_per_cm3": 5.886, "youngs_modulus_gpa": 132.421, "mean_coordination": 6.441, "mean_bond_length_angstrom": 2.114, "formation_energy_ev_per_atom": -3.669, "static_dielectric_constant": 22.968, "refractive_index": 2.174, "tauc_gap_ev": 5.261, "bulk_modulus_gpa": 121.809, "shear_modulus_gpa": 50.205, "electronic_dielectric_constant": 4.565, "hse06_gap_between_levels_at_gamma_ev": 5.048, "failures": [], "structure_from_the_learned_potential": {"cubic_cell_side_angstrom": 10.878, "positions_angstrom": {"Hf": [[4.37, 2.127, 3.568], [7.413, 1.072, 10.276], [0.546, 2.295, 10.424], [0.054, 7.193, 5.752]], "O": [[5.207, 1.975, 1.664], [8.249, 2.095, 3.948], [10.131, 5.775, 6.951], [8.205, 3.156, 6.44], [0.152, 3.186, 6.572], [2.34, 3.263, 10.751], [7.544, 6.538, 2.27], [5.38, 0.9, 9.897], [9.385, 1.084, 6.125], [8.822, 8.415, 9.517], [0.861, 9.074, 9.158], [0.361, 6.77, 1.468], [3.779, 9.852, 0.746], [4.721, 6.449, 2.789], [6.221, 9.11, 8.324], [4.408, 4.592, 0.591], [5.464, 7.827, 0.174], [4.415, 9.013, 5.928], [7.758, 7.452, 7.114], [6.111, 5.515, 7.278], [9.815, 9.998, 3.481], [5.479, 2.504, 6.084], [6.846, 5.808, 10.217], [1.027, 8.769, 4.965], [3.009, 7.043, 0.164], [2.667, 4.02, 6.829], [4.213, 9.47, 3.356], [2.388, 7.535, 3.039], [3.407, 9.544, 8.838], [0.632, 6.481, 9.722], [4.873, 3.84, 9.008], [0.103, 1.09, 8.723], [0.1, 4.031, 0.875], [4.566, 5.439, 5.269], [8.35, 4.118, 1.777], [0.203, 3.77, 9.032], [2.869, 1.577, 7.661], [2.67, 5.398, 9.168], [2.132, 0.839, 10.313], [2.829, 1.741, 2.276], [0.443, 1.876, 4.33], [7.134, 9.971, 0.023], [10.088, 7.133, 3.842], [3.38, 0.884, 4.888], [9.21, 8.526, 1.256], [1.628, 10.264, 3.211], [1.376, 5.855, 5.06], [2.228, 4.759, 2.241], [6.851, 9.195, 2.672], [5.807, 3.742, 3.478], [8.122, 1.097, 1.356], [2.828, 3.379, 4.297], [1.55, 7.07, 7.251], [6.338, 7.542, 4.919], [10.52, 4.261, 3.468], [9.841, 9.091, 6.498], [8.133, 5.129, 4.823], [8.098, 0.648, 8.403], [0.422, 1.438, 1.394], [1.402, 0.036, 6.292], [8.51, 4.252, 8.532], [9.147, 6.169, 0.213], [6.772, 2.985, 10.869], [7.162, 10.279, 5.952], [6.007, 0.821, 4.006], [4.348, 7.116, 8.407], [0.797, 9.328, 0.953], [9.192, 2.341, 10.131]], "Zr": [[1.878, 0.041, 8.456], [1.144, 3.008, 2.595], [3.959, 8.014, 1.792], [8.111, 5.393, 6.879], [9.537, 2.386, 8.0], [7.088, 2.665, 2.236], [1.124, 4.981, 7.74], [9.603, 5.753, 2.314], [5.947, 9.516, 4.423], [2.035, 2.181, 5.939], [5.662, 7.617, 6.967], [8.246, 9.369, 7.806], [8.362, 4.331, 10.52], [7.501, 7.524, 0.392], [2.375, 7.636, 8.954], [10.569, 8.036, 10.54], [4.818, 5.767, 9.962], [2.831, 9.817, 4.852], [4.374, 2.737, 10.739], [9.708, 3.15, 4.906], [7.17, 1.434, 5.627], [2.972, 5.595, 3.957], [5.104, 9.759, 10.0], [0.517, 8.434, 2.812], [2.077, 0.053, 1.339], [8.4, 10.139, 2.055], [10.544, 10.583, 5.269], [1.736, 5.26, 0.262], [6.363, 5.792, 3.845], [4.685, 4.068, 6.952]]}}, "structure_relaxed_by_dft": {"cubic_cell_side_angstrom": 10.859, "positions_angstrom": {"Hf": [[4.374, 2.122, 3.6], [7.398, 1.078, 10.263], [0.542, 2.302, 10.401], [0.001, 7.218, 5.772]], "O": [[5.175, 2.019, 1.665], [8.24, 2.107, 3.943], [10.055, 5.761, 6.948], [8.131, 3.139, 6.443], [0.133, 3.179, 6.569], [2.334, 3.262, 10.758], [7.566, 6.503, 2.263], [5.371, 0.886, 9.915], [9.354, 1.091, 6.107], [8.829, 8.375, 9.496], [0.865, 9.066, 9.166], [0.413, 6.759, 1.475], [3.77, 9.85, 0.744], [4.691, 6.423, 2.801], [6.218, 9.143, 8.275], [4.354, 4.665, 0.417], [5.468, 7.842, 0.205], [4.408, 8.979, 5.891], [7.708, 7.414, 7.118], [5.998, 5.497, 7.47], [9.767, 9.969, 3.462], [5.407, 2.476, 5.9], [6.912, 5.787, 10.21], [0.981, 8.767, 4.959], [2.854, 7.175, 0.213], [2.632, 3.997, 6.842], [4.206, 9.471, 3.319], [2.39, 7.563, 3.126], [3.402, 9.561, 8.818], [0.661, 6.415, 9.678], [4.869, 3.652, 8.91], [0.113, 1.1, 8.705], [0.123, 4.061, 0.886], [4.568, 5.466, 5.321], [8.369, 4.102, 1.792], [0.18, 3.777, 9.023], [2.88, 1.569, 7.633], [2.745, 5.425, 9.097], [2.138, 0.857, 10.295], [2.82, 1.735, 2.301], [0.427, 1.856, 4.333], [7.167, 9.957, 0.005], [10.076, 7.099, 3.845], [3.358, 0.858, 4.867], [9.22, 8.489, 1.265], [1.58, 10.27, 3.222], [1.354, 5.836, 5.128], [2.258, 4.764, 2.269], [6.836, 9.109, 2.621], [5.806, 3.76, 3.461], [8.098, 1.1, 1.358], [2.848, 3.381, 4.333], [1.499, 7.105, 7.261], [6.344, 7.522, 4.903], [10.529, 4.258, 3.491], [9.794, 9.083, 6.463], [8.083, 5.113, 4.874], [8.086, 0.641, 8.39], [0.422, 1.459, 1.397], [1.394, 0.019, 6.285], [8.477, 4.201, 8.535], [9.187, 6.158, 0.219], [6.778, 2.997, 0.004], [7.143, 10.241, 5.915], [6.031, 0.802, 3.93], [4.401, 7.235, 8.508], [0.772, 9.338, 0.961], [9.195, 2.313, 10.139]], "Zr": [[1.874, 0.034, 8.433], [1.149, 3.008, 2.594], [3.954, 7.989, 1.755], [8.048, 5.36, 6.923], [9.506, 2.363, 7.986], [7.075, 2.665, 2.224], [1.091, 5.009, 7.728], [9.652, 5.728, 2.3], [5.941, 9.482, 4.369], [2.01, 2.163, 5.927], [5.637, 7.632, 6.946], [8.241, 9.355, 7.804], [8.432, 4.308, 10.535], [7.499, 7.498, 0.411], [2.395, 7.633, 8.966], [10.573, 7.979, 10.524], [4.966, 5.598, 9.651], [2.811, 9.764, 4.815], [4.342, 2.7, 10.723], [9.671, 3.167, 4.921], [7.16, 1.408, 5.595], [2.949, 5.627, 3.991], [5.096, 9.708, 9.977], [0.494, 8.427, 2.807], [2.067, 0.054, 1.339], [8.368, 10.11, 2.025], [10.537, 10.6, 5.21], [1.842, 5.279, 0.271], [6.373, 5.79, 3.8], [4.63, 4.002, 6.856]]}}, "run_times": ["melt and quench on the learned potential PET-MAD-S 1.6 (with VASP's single points, to correct its pressure), 6 runs (99 to 102 atoms): 4,714 to 11,367 s each on 4 vCPUs (AMD EPYC).", "r²SCAN+rVV10 relaxation in VASP, 6 runs (99 to 102 atoms): 262 to 916 s each on 16 vCPUs (AMD EPYC, Intel Xeon).", "r²SCAN response to a field in VASP, 4 runs (99 to 102 atoms): 1,298 to 2,363 s each on 16 vCPUs (AMD EPYC, Intel Xeon).", "r²SCAN+rVV10 force constants in VASP, 4 runs (99 to 102 atoms): 503 to 746 s each on 16 vCPUs (AMD EPYC).", "r²SCAN+rVV10 elastic constants in VASP, 6 runs (99 to 102 atoms): 731 to 1,259 s each on 16 vCPUs (AMD EPYC, Intel Xeon).", "HSE06 levels in VASP, 4 runs (99 to 102 atoms): 196 to 412 s each on 16 vCPUs (AMD EPYC, Intel Xeon).", "r²SCAN optical spectrum in VASP, 4 runs (99 to 102 atoms): 774 to 1,554 s each on 16 vCPUs (AMD EPYC, Intel Xeon)."]}